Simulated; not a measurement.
{"formula": "Lu5Co4Ge10", "space_group": "P4/mbm", "property": "orbital make-up of the electronic states", "method": {"name": "r²SCAN, with Löwdin's projections of the states", "program": "our DFT code", "known_error": "In our tests on 61 crystals, our DFT code and VASP agreed within 0.05 eV on a centre and 1 point on a share nine times in ten, but another choice of orbitals often changes a share by 10 to 60% of itself, and typically moves a centre by 0.1 eV, or by 0.3 for an early metal's d and 0.7 for a metal's p."}, "notes": ["Our DFT code projects the states on free atoms' orbitals, made orthogonal by Löwdin's method, and our own script averages over energy, so counts and shares are approximate.", "A shell's centre is the mean energy of the middle 80% of its filled states, over all its element's atoms, and its marks are the means around their 10% and 90% points. Its count includes its share of the bonds, so a formally empty shell has one too.", "Energies are from the Fermi level, and states are counted down to −12 eV, or −17 for Lu 5d, Ge 4s and Ge 4p. A shell may have gaps between its marks, so its centre is a mean and needn't be a level. Weight in a distant band can pull a mark far out, and the centre too.", "Densities of states are of both spins, and are converged to about 5%, except beside narrow peaks and in dips. Those at the Fermi level are averaged over about 0.1 eV, so beside a steep edge they take in its tail.", "The rest of the states lies in shells that aren't named, such as most elements' outer s, or in no orbital, as between the atoms. Most metals' empty p shells aren't projected on, so their neighbours' counts and shares take in part of that weight.", "The d shell of Lu is wide enough to take in part of the neighbours' states, so its weight in the filled states and at the Fermi level can be too high.", "r²SCAN puts Lu's filled 4f levels too high, so their centre is too shallow.", "These states are calculated without spin–orbit coupling, which would split Lu 4f."], "values": {"filled_shells": {"Lu 5d": {"electrons_per_atom": 2.3, "centre_eV": -3.27, "lower_mark_eV": -9.3, "upper_mark_eV": -0.5}, "Lu 4f": {"electrons_per_atom": 14.0, "centre_eV": -4.94, "lower_mark_eV": -5.3, "upper_mark_eV": -4.6}, "Co 3d": {"electrons_per_atom": 8.0, "centre_eV": -1.81, "lower_mark_eV": -3.5, "upper_mark_eV": -0.6}, "Ge 4s": {"electrons_per_atom": 1.3, "centre_eV": -8.9, "lower_mark_eV": -11.3, "upper_mark_eV": -4.1}, "Ge 4p": {"electrons_per_atom": 2.8, "centre_eV": -3.45, "lower_mark_eV": -7.5, "upper_mark_eV": -1.0}}, "states_at_the_fermi_level_per_eV_per_atom": 0.43, "mean_states_per_eV_per_atom_in_ranges_from_the_fermi_level": {"−1.5 to 0 eV": 0.78, "−0.3 to 0 eV": 0.48, "0 to 0.3 eV": 0.39, "0 to 1.5 eV": 0.33}, "shares_at_the_fermi_level_percent": {"Co 3d": 38, "Ge 4p": 27, "Lu 5d": 26, "Ge 4s": 4, "the rest": 5}, "states_at_the_fermi_level_per_eV_per_atom_of_its_element": {"Lu 5d": 0.42, "Lu 4f": 0.004, "Co 3d": 0.78, "Ge 4s": 0.035, "Ge 4p": 0.22}}, "structure": {"cell": {"a": 12.535, "c": 4.103}, "sites": [["Lu", "2a", 0, 0, 0], ["Lu", "4h", 0.1106, 0.6106, 0.5], ["Lu", "4h", 0.3234, 0.8234, 0.5], ["Co", "8i", 0.0253, 0.2446, 0], ["Ge", "4g", 0.4303, 0.9303, 0], ["Ge", "8i", 0.1554, 0.8002, 0], ["Ge", "8j", 0.0061, 0.165, 0.5]], "relaxed_in": "r²SCAN", "starting_structure": "a calculated one from the Materials Project"}, "ground_state": {"method": "r²SCAN", "program": "our DFT code", "energy_above_hull_meV_per_atom": 0, "magnetic_order": "none"}, "notes_on_the_results": {"notes": ["Within 1.5 eV of the Fermi level the density of states, per eV and atom and averaged over about 0.1 eV, is highest (1.24) at −1.30 eV. It stays above half of that from −2.88 to −0.63 eV, which reaches beyond those 1.5 eV. Within 1.5 eV of the Fermi level it is lowest (0.23) at +0.65 eV."]}, "run_times": {"this_property": ["Our DFT code, r²SCAN single point with density of states (38 atoms, 81 k-points, 576-point k-mesh for the density of states): 9.7 min on 16 vCPUs (Intel Xeon)."]}}